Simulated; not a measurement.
{"title": "Si₂H₆(g) → Si₂H₅* + H*, at two bonded surface atoms (bare Si and bare Si) on otherwise H-covered Si(110)", "sort": "dissociative adsorption", "process": "epitaxy on Si from the vapour, or its doping, pretreatment or contamination", "equation": "Si₂H₆(g) → Si₂H₅* + H*", "surface": "H-covered Si(110): unreconstructed. Each dangling bond bears H, except at the reacting site. The site is two bonded surface atoms (Si and Si), which are bare. What it costs to uncover a site isn't counted. In the equation, * marks a group on the surface.", "molecules": ["disilane"], "series": [{"series": "dissociative adsorption, as the reaction changes (crystal: Si; face: (110); cover of the other sites: H; at two bonded surface atoms (bare Si and bare Si))", "what_changes": "the reaction", "here": "Si₂H₆(g) → Si₂H₅* + H*"}, {"series": "dissociative adsorption, as the face changes (reaction: Si₂H₆(g) → Si₂H₅* + H*; crystal: Si; cover of the other sites: H)", "what_changes": "the face", "here": "(110), at two bonded surface atoms (bare Si and bare Si)"}, {"series": "dissociative adsorption, as the crystal changes (reaction: Si₂H₆(g) → Si₂H₅* + H*; face: (110); cover of the other sites: H; site: two bonded surface atoms)", "what_changes": "the crystal", "here": "Si, at two bonded surface atoms (bare Si and bare Si)"}, {"series": "dissociative adsorption, as the site changes (reaction: Si₂H₆(g) → Si₂H₅* + H*; crystal: Si; face: (110); cover of the other sites: H)", "what_changes": "the site", "here": "at two bonded surface atoms (bare Si and bare Si)"}, {"series": "dissociative adsorption, as the site's atoms change (reaction: Si₂H₆(g) → Si₂H₅* + H*; crystal: Si; face: (110); cover of the other sites: H; site: two bonded surface atoms)", "what_changes": "the site's atoms", "here": "at two bonded surface atoms (bare Si and bare Si)"}], "method": {"slab": "The slab has 5 atomic layers, and was built at the bulk's r²SCAN+rVV10 lattice constants. Its lowest layer is held, as is the underside's ending of H. The top's reconstruction and cover were chosen, and weren't tested against others. For this record DFT relaxed all but the 24 held atoms of the slab's 82 (Si₆₀H₂₂), in a periodic cell of 11.53 by 10.87 Å at 90° (1.25 nm²) that is 27.5 Å high.", "dft": "Plane-wave PAW DFT in our DFT code, with a cutoff of 510 eV (around which the plane waves fade out), a 2×2 mesh of k-points shifted from Γ by 0.5 and 0.5 of a step, Gaussian smearing of 0.02 eV and a dipole correction. Each gas is one molecule in a box, at the same cutoff. Structures were converged on r²SCAN+rVV10's own forces, to 0.03 eV/Å unless a doubt says otherwise, by our optimiser, in which a learned potential only chooses the next point. Each energy is then a single point with a search for lower electronic states, magnetic ones included. The values in HSE06-D3(BJ), rev-vdW-DF2 and RPBE are such single points on r²SCAN+rVV10's structures, and not those methods' own minima or saddles. RPBE has no dispersion term, so can put a state that dispersion binds, as it does a large adsorbed molecule, far too high.", "search": "Paths were searched with the potential PET-MAD (PET-MAD-S 1.6, learned from r²SCAN without spin), with D3(BJ) added. From 2 choices of reacting atoms it relaxed 112 poses with the bonds half made, tried to climb from 20 of them to saddles, and drove the bonds from 10 other starts, and found 8 paths, repeats included. 3 of the lowest paths were then tried in DFT. The record gives one that runs downhill from the gas if there is one, and otherwise the lowest, preferring those without side reactions. Each saddle has a negative curvature in DFT, and was followed down on both sides. A lower path, or another reaction altogether, may exist. Any barrier between the gas and the path's start wasn't searched for in DFT.", "clusters": "A value “on a cluster” is the slab's in HSE06-D3(BJ), plus the named method's less HSE06-D3(BJ)'s on H18Si8, which is cut from each structure around the reacting atoms, with H on its 10 cut bonds. A gas is its own cluster. Those runs are our DFT code's, all-electron and scalar-relativistic, with the functionals in x2c-TZVPPall with added diffuse functions, and with no counterpoise correction. CCSD(T) is on restricted Hartree–Fock orbitals, with a frozen core and frozen natural orbitals, in x2c-TZVPPall, and MP2 adds the step to x2c-QZVPPall with diffuse functions, without extrapolating. Whatever the cluster leaves out, such as most of a molecule's binding by dispersion, stays the hybrid's. As a test of the cut, the change from r²SCAN+rVV10 to HSE06-D3(BJ) in the barrier differs by 0.02 eV between cluster and slab, or 6% of that value.", "zero_point_terms": "They are harmonic, from the vibrations of 16 atoms at and around the reacting bonds, with all the others held. Each is for r²SCAN+rVV10's own states, and needn't suit a method whose value is between others.", "warnings": "The optimiser's points go through the program's interface for dynamics, which can warn of a trajectory's energy whenever the search jumps to an unrelated structure. A real change of electronic state at a given structure shows against its single point, and is then listed as a doubt."}, "known_errors": ["This sort of step missed our check against measurements. Against 3 measured activation energies of hydrides' and HCl's sticking on Si(001) and Ge(001), with zero-point terms added and the lowest of our mechanisms for each, r²SCAN+rVV10 was off by 0.33 eV on average (98% of their mean size), and too low in each. On the same structures the error was 0.26 eV (77%) in HSE06-D3(BJ), 0.21 eV (62%) in rev-vdW-DF2, 0.19 eV (57%) in RPBE. An apparent activation energy of sticking is only a rough measure of the saddle's energy from the gas.", "In 94 random steps of this kind, a second search with two to four times the tries found a path more than 0.1 eV lower, or one with no barrier, in 6, where barriers averaged 1.0 eV. Six slower ones hadn't ended, and neither search can find a mechanism that wasn't among its routes.", "On our structures, mostly of non-metals, VASP's single points repeated 133 of r²SCAN+rVV10's barriers to 0.008 eV on average (1% of their mean size), and 159 reaction energies to 0.012 eV (1%). A finer k-mesh moved such values by under 0.01 eV on average (under 1%), and by 0.17 eV at most.", "Energies are electronic ones, extrapolated to no smearing, with no zero-point, thermal or entropy terms and no spin–orbit coupling. They hold for this slab and coverage, and the slab's size wasn't varied for this case."], "reacting_bonds": {"site_and_mechanism": "Si₂H₅ goes to a surface Si atom and H to the other", "bonds_to_form": ["Si84–Si2", "H85–Si5"], "bonds_to_break": ["Si84–H85"]}, "outcome": "One saddle was found on the path.", "values": [{"quantity": "barrier", "definition": "The energy of the saddle less that of the adsorbed complex. The path itself starts 0.07 eV above the latter, and no barrier between those two was calculated.", "eV": {"r²SCAN+rVV10": 0.3, "CCSD(T) on a cluster": 0.4, "HSE06-D3(BJ)": 0.29, "rev-vdW-DF2": 0.35, "RPBE": 0.29, "ωB97M-V on a cluster": 0.41}, "agreement": "The slab's 3 methods with dispersion span 0.06 eV, or 20% of r²SCAN+rVV10's value.", "zero_point_term_to_add_eV": {"r²SCAN+rVV10": -0.01}}, {"quantity": "saddle's energy from the gas", "definition": "The energy of the saddle less that of the reactants apart. It's negative where the saddle lies below the gas's level.", "eV": {"r²SCAN+rVV10": -0.21, "CCSD(T) on a cluster": -0.11, "HSE06-D3(BJ)": -0.37, "rev-vdW-DF2": -0.13, "RPBE": 0.47, "ωB97M-V on a cluster": -0.16}, "agreement": "The slab's 3 methods with dispersion agree on the sign, and span 0.24 eV, or 114% of r²SCAN+rVV10's value. RPBE, without dispersion, has the opposite sign to r²SCAN+rVV10.", "zero_point_term_to_add_eV": {"r²SCAN+rVV10": 0.03}}, {"quantity": "reverse barrier", "definition": "The energy of the saddle less that of the path's end.", "eV": {"r²SCAN+rVV10": 2.23, "CCSD(T) on a cluster": 2.37, "HSE06-D3(BJ)": 2.2, "rev-vdW-DF2": 2.08, "RPBE": 2.04, "ωB97M-V on a cluster": 2.3}, "agreement": "The slab's 3 methods with dispersion span 0.15 eV, or 7% of r²SCAN+rVV10's value.", "zero_point_term_to_add_eV": {"r²SCAN+rVV10": -0.04}}, {"quantity": "largest rise", "definition": "Each method's own largest rise from one state to a later one, between the reactants and the products, among the states that it calculated. In r²SCAN+rVV10 it's from the adsorbed complex to the saddle.", "eV": {"r²SCAN+rVV10": 0.3, "CCSD(T) on a cluster": 0.4, "HSE06-D3(BJ)": 0.29, "rev-vdW-DF2": 0.35, "RPBE": 0.47, "ωB97M-V on a cluster": 0.41}, "agreement": "The slab's 3 methods with dispersion span 0.06 eV, or 20% of r²SCAN+rVV10's value.", "zero_point_term_to_add_eV": {"r²SCAN+rVV10": -0.01}}, {"quantity": "adsorption energy", "definition": "The energy of the adsorbed complex less that of the reactants apart. It's negative where the gas binds, before it reacts. Only places near the reacting sites were searched.", "eV": {"r²SCAN+rVV10": -0.51, "CCSD(T) on a cluster": -0.51, "HSE06-D3(BJ)": -0.65, "rev-vdW-DF2": -0.48, "RPBE": 0.19, "ωB97M-V on a cluster": -0.57}, "agreement": "The slab's 3 methods with dispersion agree on the sign, and span 0.17 eV, or 33% of r²SCAN+rVV10's value. RPBE, without dispersion, has the opposite sign to r²SCAN+rVV10.", "zero_point_term_to_add_eV": {"r²SCAN+rVV10": 0.04}}, {"quantity": "reaction energy", "definition": "The energy of the path's end less that of the reactants apart. It's negative where the step releases energy. The product is the minimum in which this path ends, and may not be the lowest.", "eV": {"r²SCAN+rVV10": -2.43, "CCSD(T) on a cluster": -2.48, "HSE06-D3(BJ)": -2.57, "rev-vdW-DF2": -2.21, "RPBE": -1.57, "ωB97M-V on a cluster": -2.46}, "agreement": "The slab's 3 methods with dispersion agree on the sign, and span 0.36 eV, or 15% of r²SCAN+rVV10's value. RPBE, without dispersion, has the same sign as r²SCAN+rVV10.", "zero_point_term_to_add_eV": {"r²SCAN+rVV10": 0.07}}, {"quantity": "reaction energy to the lowest product found", "definition": "The same equation's energy, to the lowest product of a separate search over sites and conformers, which a learned potential proposed and DFT relaxed. No path to that product was calculated. This case's series take this value. Its route or site, before it relaxed: Si₂H₅ goes to a surface Si atom and H to the other. In it Si2 is bonded to H85, Si14, Si5 and Si4; Si5 is bonded to Si2, Si3, Si84 and Si17; Si84 is bonded to H87, H86, Si83 and Si5; H85 is bonded to Si2.", "eV": {"r²SCAN+rVV10": -2.51, "HSE06-D3(BJ)": -2.64, "rev-vdW-DF2": -2.29, "RPBE": -1.68}, "agreement": "The slab's 3 methods with dispersion agree on the sign, and span 0.35 eV, or 14% of r²SCAN+rVV10's value. RPBE, without dispersion, has the same sign as r²SCAN+rVV10."}], "rate_constants": {"about": "log₁₀ of rates in s⁻¹ over one saddle at one site, by harmonic transition-state theory. Each takes its method's energies, and r²SCAN+rVV10's quantum vibrations of the atoms that the zero-point terms cover, with those under 50 cm⁻¹ raised to that. The spread is that of the methods with dispersion. It isn't the whole error, since tunnelling, other paths, anharmonic motion and the other atoms' entropy are left out. None is given where a barrier is too low for the theory, or from a molecule that the method binds by under 3kT. They haven't been checked against measurements, and aren't rates of growth or etching.", "tables": [{"of": "From the gas over the saddle. It's for a free site and an ideal gas at 1 Torr, and holds while adsorbed molecules mostly desorb again. None is given where they would mostly fill the site.", "rates": [{"celsius": 400, "log10_per_second": {"r²SCAN+rVV10": 2.4, "CCSD(T) on a cluster": 1.7, "HSE06-D3(BJ)": 3.6, "rev-vdW-DF2": 1.8, "RPBE": -2.7, "ωB97M-V on a cluster": 2.1}, "spread_in_decades": 1.9}, {"celsius": 600, "log10_per_second": {"r²SCAN+rVV10": 2.3, "CCSD(T) on a cluster": 1.7, "HSE06-D3(BJ)": 3.2, "rev-vdW-DF2": 1.8, "RPBE": -1.7, "ωB97M-V on a cluster": 2.0}, "spread_in_decades": 1.5}, {"celsius": 800, "log10_per_second": {"r²SCAN+rVV10": 2.2, "CCSD(T) on a cluster": 1.7, "HSE06-D3(BJ)": 2.9, "rev-vdW-DF2": 1.8, "RPBE": -1.0, "ωB97M-V on a cluster": 2.0}, "spread_in_decades": 1.2}, {"celsius": 1000, "log10_per_second": {"r²SCAN+rVV10": 2.2, "CCSD(T) on a cluster": 1.8, "HSE06-D3(BJ)": 2.8, "rev-vdW-DF2": 1.8, "RPBE": -0.5, "ωB97M-V on a cluster": 2.0}, "spread_in_decades": 1.0}]}, {"of": "From the adsorbed complex over the saddle. The molecule can desorb instead, so this doesn't rank gases by how readily they react.", "rates": [{"celsius": 400, "log10_per_second": {"r²SCAN+rVV10": 10.0, "CCSD(T) on a cluster": 9.3, "HSE06-D3(BJ)": 10.1, "rev-vdW-DF2": 9.6, "RPBE": null, "ωB97M-V on a cluster": 9.2}, "spread_in_decades": 0.9}, {"celsius": 600, "log10_per_second": {"r²SCAN+rVV10": 10.5, "CCSD(T) on a cluster": 9.9, "HSE06-D3(BJ)": 10.6, "rev-vdW-DF2": 10.2, "RPBE": null, "ωB97M-V on a cluster": 9.9}, "spread_in_decades": 0.7}, {"celsius": 800, "log10_per_second": {"r²SCAN+rVV10": 10.8, "CCSD(T) on a cluster": 10.4, "HSE06-D3(BJ)": 10.9, "rev-vdW-DF2": 10.6, "RPBE": null, "ωB97M-V on a cluster": 10.3}, "spread_in_decades": 0.6}, {"celsius": 1000, "log10_per_second": {"r²SCAN+rVV10": 11.1, "CCSD(T) on a cluster": 10.7, "HSE06-D3(BJ)": 11.1, "rev-vdW-DF2": 10.8, "RPBE": null, "ωB97M-V on a cluster": 10.6}, "spread_in_decades": 0.5}]}, {"of": "Backwards from the path's end over the saddle.", "rates": [{"celsius": 400, "log10_per_second": {"r²SCAN+rVV10": -3.4, "CCSD(T) on a cluster": -4.4, "HSE06-D3(BJ)": -3.1, "rev-vdW-DF2": -2.3, "RPBE": -1.9, "ωB97M-V on a cluster": -3.9}, "spread_in_decades": 2.1}, {"celsius": 600, "log10_per_second": {"r²SCAN+rVV10": 0.4, "CCSD(T) on a cluster": -0.4, "HSE06-D3(BJ)": 0.6, "rev-vdW-DF2": 1.3, "RPBE": 1.5, "ωB97M-V on a cluster": 0.0}, "spread_in_decades": 1.7}, {"celsius": 800, "log10_per_second": {"r²SCAN+rVV10": 2.8, "CCSD(T) on a cluster": 2.1, "HSE06-D3(BJ)": 3.0, "rev-vdW-DF2": 3.5, "RPBE": 3.7, "ωB97M-V on a cluster": 2.5}, "spread_in_decades": 1.4}, {"celsius": 1000, "log10_per_second": {"r²SCAN+rVV10": 4.5, "CCSD(T) on a cluster": 3.9, "HSE06-D3(BJ)": 4.6, "rev-vdW-DF2": 5.0, "RPBE": 5.2, "ωB97M-V on a cluster": 4.2}, "spread_in_decades": 1.1}]}]}, "notes": ["HSE06-D3(BJ)'s values, and those on a cluster that build on them, are less sure, since the program warned of the saddle and the adsorbed complex (dispersion reference change)."], "states": {"about": "All of these are r²SCAN+rVV10's, unless a key names another method. An atom's number is its place in the cell, and a bonded neighbour is any atom within about 1.3 times the sum of the covalent radii, which at a saddle can be a mere contact. Energies count from the surface before the step, with any arriving gas far away. An imaginary wavenumber is from DFT's curvature along a direction that the optimiser's model gave, so its size is a lower limit. Stiff vibrations are the harmonic ones above 1300 cm⁻¹, of the atoms around the reacting bonds alone. Bader's charges are left out where their basins were doubtful, and on a slab with covalent bonds between like atoms, where their signs can mislead. Löwdin's are on another scale, and are too positive by the electrons that their orbitals miss, as their mean shows. A slab's gap and edges are those of the whole thin slab at its k-points, surface states and underside included, so they aren't the material's own. Those points omit Γ, so they can overstate even the slab's gap, and serve only to compare states. Where a molecule has no bound empty level, its LUMO is a state of its box. The dipole is the whole cell's, and is positive where its positive end is on top.", "in_order": [{"state": "the surface before the step", "is": "a minimum", "stiff_vibrations_per_cm": [2136, 2160], "bonded_neighbours_Å": {"Si2": "Si5 2.28, Si4 2.37, Si14 2.41", "Si5": "Si2 2.28, Si17 2.32, Si3 2.34"}, "loewdin_charges_e": {"Si2": -0.14, "Si5": 0.22, "mean of all atoms": 0.04}, "gap_eV": {"r²SCAN+rVV10": 1.0, "HSE06-D3(BJ)": 1.41}, "band_edges_from_the_vacuum_eV": {"r²SCAN+rVV10": {"highest_filled": -5.14, "lowest_empty": -4.15}, "HSE06-D3(BJ)": {"highest_filled": -5.35, "lowest_empty": -3.94}}, "dipole_e_Å": -0.07}, {"state": "the arriving gas", "is": "a molecule of Si₂H₆", "lengths_Å": {"Si84–H85": 1.48}, "stiff_vibrations_per_cm": [2209, 2214, 2215, 2216, 2224, 2225], "bonded_neighbours_Å": {"Si84": "H87 1.48, H86 1.48, H85 1.48, Si83 2.34", "H85": "Si84 1.48"}, "loewdin_charges_e": {"Si84": 0.4, "H85": -0.07, "mean of all atoms": 0.05}, "homo_lumo_gap_eV": {"r²SCAN+rVV10": 7.19, "HSE06-D3(BJ)": 7.45}}, {"state": "the adsorbed complex", "is": "a minimum off the path, the lowest that was found with the gas whole, which may lie at another site", "energy_eV": -0.51, "lengths_Å": {"Si84–H85": 1.48, "H86–Si5": 1.86, "Si84–Si5": 3.06}, "stiff_vibrations_per_cm": [1828, 2121, 2147, 2201, 2232, 2232, 2242, 2257], "bonded_neighbours_Å": {"Si5": "H86 1.86, Si2 2.32, Si17 2.34, Si3 2.35", "Si84": "H85 1.48, H87 1.48, H86 1.55, Si83 2.35", "H85": "Si84 1.48", "H86": "Si84 1.55, Si5 1.86"}, "loewdin_charges_e": {"Si5": 0.24, "Si84": 0.47, "H85": -0.04, "H86": -0.08, "mean of all atoms": 0.04}, "gap_eV": {"r²SCAN+rVV10": 1.34, "HSE06-D3(BJ)": 1.77}, "dipole_e_Å": 0.27, "other_bonds_since_the_reactants": "Si5–H86 formed"}, {"state": "the path's start", "is": "a minimum", "energy_eV": -0.43, "lengths_Å": {"Si84–Si2": 3.49, "H85–Si5": 1.79, "Si84–H85": 1.56}}, {"state": "the saddle", "is": "a saddle", "energy_eV": -0.21, "lengths_Å": {"Si84–Si2": 2.9, "H85–Si5": 1.59, "Si84–H85": 1.73}, "angles_deg": {"H85–Si84–Si2": 77, "Si84–H85–Si5": 113}, "imaginary_wavenumber_per_cm": 152, "stiff_vibrations_per_cm": [1759, 2117, 2137, 2145, 2165, 2228, 2239, 2249], "bonded_neighbours_Å": {"Si2": "Si5 2.33, Si4 2.36, Si14 2.38, Si84 2.90", "Si5": "H85 1.59, Si2 2.33, Si17 2.34, Si3 2.35, Si84 2.77", "Si84": "H86 1.48, H87 1.50, H85 1.73, Si83 2.33, Si5 2.77, Si2 2.90", "H85": "Si5 1.59, Si84 1.73"}, "loewdin_charges_e": {"Si2": -0.23, "Si5": 0.21, "Si84": 0.48, "H85": -0.04, "mean of all atoms": 0.04}, "gap_eV": {"r²SCAN+rVV10": 1.46, "HSE06-D3(BJ)": 1.88}, "dipole_e_Å": 0.13}, {"state": "the path's end", "is": "a minimum", "energy_eV": -2.43, "lengths_Å": {"Si84–Si2": 2.36, "H85–Si5": 1.5, "Si84–H85": 3.57}, "stiff_vibrations_per_cm": [2144, 2150, 2155, 2159, 2179, 2191, 2214, 2223], "bonded_neighbours_Å": {"Si2": "Si4 2.35, Si5 2.35, Si14 2.36, Si84 2.36", "Si5": "H85 1.50, Si17 2.34, Si3 2.35, Si2 2.35", "Si84": "H87 1.49, H86 1.49, Si83 2.34, Si2 2.36", "H85": "Si5 1.50"}, "loewdin_charges_e": {"Si2": 0.01, "Si5": 0.14, "Si84": 0.23, "H85": -0.05, "mean of all atoms": 0.04}, "gap_eV": {"r²SCAN+rVV10": 2.05, "HSE06-D3(BJ)": 2.48}, "dipole_e_Å": -0.04}]}, "structures": {"about": "Positions in Å of the reacting groups and the atoms that hold them, with the vacuum along +z. The slab is periodic in its plane, so two bonded atoms may be printed a cell apart. The minima and saddles are r²SCAN+rVV10's.", "the path's start": "Si2 3.77 1.14 15.18; Si3 7.70 1.33 14.81; Si4 1.98 2.66 14.85; Si5 5.62 2.42 14.61; Si14 3.86 0.06 13.06; Si17 5.75 4.11 12.97; Si83 5.29 1.21 18.42; Si84 5.27 3.34 17.44; H85 5.98 3.43 16.05; H86 3.91 3.87 17.19; H87 6.08 4.36 18.17; H88 5.97 0.19 17.59; H89 6.03 1.36 19.70; H90 3.89 0.83 18.73", "the saddle": "Si2 3.81 1.24 15.10; Si3 7.69 1.36 14.83; Si4 1.96 2.69 14.86; Si5 5.67 2.56 14.65; Si14 3.84 0.01 13.07; Si17 5.77 4.14 12.92; Si83 5.01 0.50 18.40; Si84 5.05 2.58 17.35; H85 5.73 3.41 15.98; H86 3.80 3.36 17.43; H87 6.12 3.40 18.00; H88 5.91 -0.44 17.69; H89 5.47 0.62 19.82; H90 3.61 0.03 18.35", "the path's end": "Si2 3.84 1.35 14.93; Si3 7.68 1.37 14.87; Si4 1.93 2.71 14.88; Si5 5.76 2.72 14.86; Si14 3.85 -0.02 13.01; Si17 5.77 4.09 12.96; Si83 3.13 -1.19 18.30; Si84 4.10 0.61 17.16; H85 5.76 3.58 16.08; H86 3.65 1.83 17.91; H87 5.57 0.50 17.40; H88 3.55 -2.51 17.78; H89 3.63 -1.06 19.70; H90 1.64 -1.12 18.33"}, "run_times": ["relaxations with the learned potential PET-MAD and D3(BJ) (82 atoms): 29 s on 8 vCPUs (AMD EPYC).", "search for the step's paths with the learned potential PET-MAD and D3(BJ) (90 atoms): 983 s on 16 vCPUs (AMD EPYC).", "r²SCAN+rVV10 relaxation in our DFT code, with the learned potential PET-MAD choosing the steps, 7 runs (82 to 90 atoms): 39 to 97 s each on 16 vCPUs (AMD EPYC, Intel Xeon).", "r²SCAN+rVV10 single point in our DFT code, with a search for lower electronic states, 10 runs (82 to 90 atoms): 45 to 108 s each on 16 vCPUs (AMD EPYC, AMD EPYC 9755).", "r²SCAN+rVV10 relaxation of a molecule in our DFT code, with the learned potential PET-MAD choosing the steps (8 atoms): 16 s on 8 vCPUs (AMD EPYC).", "r²SCAN+rVV10 single point of a molecule in our DFT code, with a search for lower electronic states (8 atoms): 25 s on 8 vCPUs (AMD EPYC).", "r²SCAN+rVV10 search for saddles and their ends in our DFT code, with the learned potential PET-MAD choosing the steps (90 atoms): 397 s on 16 vCPUs (AMD EPYC).", "search for the lowest product with the learned potential PET-MAD and D3(BJ) (90 atoms): 196 s on 16 vCPUs (Intel Xeon).", "rev-vdW-DF2 single point in our DFT code, with a search for lower electronic states, 2 runs (82 to 90 atoms): 45 to 76 s each on 16 vCPUs (AMD EPYC, AMD EPYC 9755).", "RPBE single point in our DFT code, with a search for lower electronic states, 2 runs (82 to 90 atoms): 38 to 59 s each on 16 vCPUs (AMD EPYC, AMD EPYC 9755).", "HSE06-D3(BJ) single point in our DFT code, with a search for lower electronic states (90 atoms): 24 s on one H100.", "ωB97M-V single point in our DFT code, with a search for lower electronic states (90 atoms): 43 s on one H100.", "rev-vdW-DF2 single point of a molecule in our DFT code, with a search for lower electronic states (8 atoms): 11 s on 8 vCPUs (AMD EPYC).", "RPBE single point of a molecule in our DFT code, with a search for lower electronic states (8 atoms): 6 s on 8 vCPUs (AMD EPYC).", "HSE06-D3(BJ) single point of a molecule in our DFT code, with a search for lower electronic states (8 atoms): 13 s on 8 vCPUs (AMD EPYC).", "HSE06-D3(BJ) single point in our DFT code, with a search for lower electronic states (82 atoms): 13 s on one H200.", "rev-vdW-DF2 single points on 3 structures in our DFT code, with a search for lower electronic states (90 atoms): 104 s on 16 vCPUs (AMD EPYC).", "RPBE single points on 3 structures in our DFT code, with a search for lower electronic states (90 atoms): 78 s on 16 vCPUs (AMD EPYC).", "HSE06-D3(BJ) single points on 3 structures in our DFT code, with a search for lower electronic states (90 atoms): 47 s on one H200.", "r²SCAN+rVV10 force constants by finite differences in our DFT code, 4 runs (82 to 90 atoms): 237 to 657 s each on 16 vCPUs (AMD EPYC).", "r²SCAN+rVV10 force constants by finite differences in our DFT code (8 atoms): 80 s on 8 vCPUs (AMD EPYC).", "single points of a molecule or a capped cluster in HSE06-D3(BJ), ωB97M-V, r²SCAN+rVV10, in a triple-zeta basis, in our DFT code, 5 runs (8 to 26 atoms): 5 to 16 s each on 8 vCPUs (AMD EPYC).", "CCSD(T) of a molecule or a capped cluster in a triple-zeta basis, with MP2 in a quadruple-zeta one, in our DFT code, 4 runs (18 to 26 atoms): 57 to 179 s each on 16 vCPUs (AMD EPYC).", "CCSD(T) of a molecule or a capped cluster in a triple-zeta basis, with MP2 in a quadruple-zeta one, in our DFT code (8 atoms): 6 s on 8 vCPUs (AMD EPYC)."]}